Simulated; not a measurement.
{"formula": "Ag2CuInS4", "space_group": "I-4", "property": "relaxed structure and formation energy", "method": {"name": "r²SCAN", "program": "dft", "known_error": "On compounds other than oxides and halides in our tests, it missed measured formation enthalpies by 0.06 eV per atom and volumes by 1.6% on average. Its competing phases and elements may have used any of our builds. Put on one zero, their energies agreed within 0.13 meV per atom in nine of ten, but about one magnetic run in fifty ended in another state."}, "notes": ["A learned potential took the relaxation's first steps, and DFT finished it. No distortion of lower symmetry was looked for, except any that an order of spins or orbitals brings, so the crystal may be unstable against one.", "The hull is built from a list of measured and predicted phases of these elements, in the same method. Most of those were relaxed by a learned potential and then loosely by DFT, which in a few left the potential's cell as it was.", "In our tests the cohesive energies of 22 transition metals missed by 0.4 eV per atom on average, and a compound carries its elements' errors in proportion.", "The states at the Fermi level are averaged over about 0.1 eV.", "A label such as Ag1 counts that element's sites, in the structure's order.", "The formation energy is relative to fcc Ag, fcc Cu, tetragonal In and orthorhombic S₈.", "Our list of phases has no other structure of this formula, so none was compared."], "values": {"formation_energy_eV_per_atom": -0.309, "energy_above_hull_meV_per_atom": 78, "cohesive_energy_eV_per_atom": 3.29, "band_gap_eV": 0.0, "states_at_fermi_level_per_eV_per_atom": 0.82, "unenhanced_sommerfeld_coefficient_mJ_per_K2_per_mol_of_atoms": 1.94, "density_g_per_cm3": 4.93, "volume_Å3_per_atom": 21.98, "magnetic_order": "none", "list_of_orders": [{"order": "parallel spins", "energy_meV_per_magnetic_atom": -3.2}, {"order": "no moments", "energy_meV_per_magnetic_atom": 0}], "dimensions_of_bonding": 3, "is_polar": false, "nearest_neighbours_Å": {"Cu–S": 2.25, "In–S": 2.48, "Ag–S": 2.49}, "neighbours": {"Ag1": "4 S at 2.50 Å [AgS₄ tetrahedron, angles 105 to 120°]", "Ag2": "4 S at 2.49 Å [AgS₄ tetrahedron]", "Cu": "4 S at 2.25 Å [CuS₄ tetrahedron]", "In": "4 S at 2.48 Å [InS₄ tetrahedron]", "S": "1 Cu at 2.25 Å, 1 In at 2.48 Å and 2 Ag at 2.49 and 2.50 Å"}, "shortest_distances_of_other_pairs_Å": {"Ag–Ag": 3.93, "Ag–Cu": 3.93, "Ag–In": 3.93, "Cu–In": 3.93}, "lowest_mixture_of_other_formulas": [{"formula": "AgInS2", "space_group": "I-42d", "share_of_atoms": 0.5, "formation_energy_eV_per_atom": -0.576, "structure_is_from": "the Materials Project"}, {"formula": "CuS", "space_group": "R-3m", "share_of_atoms": 0.25, "formation_energy_eV_per_atom": -0.293, "structure_is_from": "our own calculations"}, {"formula": "AgS2", "space_group": "Pa-3", "share_of_atoms": 0.125, "formation_energy_eV_per_atom": -0.08, "structure_is_by_analogy": true}, {"formula": "Ag2S", "space_group": "Cmcm", "share_of_atoms": 0.125, "formation_energy_eV_per_atom": -0.125, "structure_is_from": "the Materials Project"}], "energy_above_that_mixture_meV_per_atom": 78}, "structure": {"cell": {"a": 5.711, "c": 10.783}, "sites": [["Ag", "2a", 0, 0, 0], ["Ag", "2c", 0, 0.5, 0.25], ["Cu", "2b", 0, 0, 0.5], ["In", "2d", 0, 0.5, 0.75], ["S", "8g", 0.2314, 0.2324, 0.6163]], "relaxed_in": "r²SCAN", "before_relaxation": {"source": "a calculated one from the Alexandria database", "space_group": "I-4", "cell": {"a": 5.733, "c": 11.027}, "sites": [["Ag", "2a", 0, 0, 0], ["Ag", "2c", 0, 0.5, 0.25], ["Cu", "2b", 0, 0, 0.5], ["In", "2d", 0, 0.5, 0.75], ["S", "8g", 0.2317, 0.2321, 0.6165]]}}, "notes_on_the_results": {"notes": ["Through its 4 S, each Ag shares corners with 4 Ag (Ag–S–Ag 104°), 4 Cu and 4 In. Through its 4 S, Cu shares corners with 8 Ag and 4 In. Through its 4 S, In shares corners with 8 Ag and 4 Cu.", "The CuS in the mixture lies 8 meV per atom below a measured form, which is in space group P6_3/mmc (COD 9009723).", "This is the lowest state found from five collinear starts. The list's distances and energies, per Cu, are from rougher runs with fewer k-points, on the structure relaxed from parallel spins. With the two compared states relaxed and with the full k-points, the lowest of them loses its moments."]}, "run_times": {"relaxation_and_ground_state": ["The learned potential PET-MAD, first guess at the structure, which DFT may not use (8 atoms): 14 s on 4 vCPUs (AMD EPYC).", "r²SCAN single point, 7 runs (8 atoms): from 9 s (6×6×6 k-mesh, light settings) to 31 s (6×6×6 k-mesh, spin-polarised, light settings) on 4 vCPUs, summing to 2.4 min.", "r²SCAN single point, 4 runs (spin-polarised): from 13 s (16 atoms, 100 k-points, light settings) to 33 s (16 atoms, 108 k-points, light settings) on 16 vCPUs (AMD EPYC), summing to 88 s.", "r²SCAN relaxation (8 atoms, 245 k-points, 5 steps): 11 s on 16 vCPUs (AMD EPYC).", "r²SCAN single point with band energies (8 atoms, 245 k-points, bands at 168 k-points): 12 s on 16 vCPUs (AMD EPYC).", "Together these used 40 vCPU-minutes."]}}